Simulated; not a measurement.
{"formula": "Sc2MnAlC", "space_group": "P4/mmm", "property": "optical response and colour of a metal", "method": {"name": "r²SCAN", "program": "dft", "known_error": "In our tests on 21 metals, its reflectance near 633 nm missed the measured one by 4 percentage points in the median, but by 19 to 28 in copper, TiN and AuAl₂, and in an earlier test by 38 in VN."}, "notes": ["The spectrum is that of independent particles, without local fields or spin–orbit coupling. The free electrons' damping isn't calculated, but taken as 0.1 eV. The transitions between bands are smeared by 0.1 eV, and their lifetimes, which would smooth peaks and dips, are left out.", "A reflectance is a flat surface's at normal incidence, and the colour is that of its mirror reflection in daylight. They and ε are means over polarisations. The film is free-standing and has that mean ε, and the sunlight is AM1.5G. The sphere is far smaller than the wavelength, and a value for a range is a mean over photon energy. The dip is the lowest clear local minimum from 390 to 750 nm, and its place is only rough.", "These are the figures of the magnetic order that is given, and can change much with that order. The plasma energy and colour can be far off if the moments are false.", "The lowest plasmon is taken as the first energy at which ε₁ rises through zero with an ε₂ under 2, or under 5 if that zero is sharp. The strongest peak of energy loss can lie far higher. Over 8 eV ε₁ often grazes zero, so the plasmon can be many eV wide, and another zero could have counted. Its energy hasn't been tested against measurement.", "The remaining notes are on the crystal's structure and ground state.", "r²SCAN can give a metal moments that are too large, or that the real one lacks, and can choose the wrong order."], "values": {"unscreened_plasma_energy_of_free_electrons_eV": 2.95, "least_unscreened_plasma_energy_over_polarisations_eV": 2.4, "polarisation_of_plasmon_and_onset": "across c", "lowest_plasmon_eV": 14.5, "interband_onset_eV": null, "reflectance_percent": {"450 nm": 47, "550 nm": 46, "633 nm": 49, "650 nm": 49}, "permittivity_at_633_nm": {"ε1": 4.5, "ε2": 19}, "dip_in_reflectance": {"wavelength_nm": 500, "reflectance_percent": 44}, "interband_ε2": {"0.5 eV": 13, "0.75 eV": 22, "1 eV": 26, "1.25 eV": 18, "1.5 eV": 19, "2 eV": 19, "3 eV": 15, "5 eV": 7.0}, "colour_CIELAB": {"L*": 74, "a*": 3, "b*": 0, "C*": 3}, "sunlight_absorbed_by_an_opaque_piece_percent": 51, "daylight_through_a_10_nm_film_percent": 28, "width_of_hyperbolic_range_eV": 0.0, "absorption_of_a_small_sphere_in_water_um2_per_um3": {"400 to 700 nm": 14, "700 to 1350 nm": 5.4}, "mean_interband_ε2_from_800_to_2500_nm": 20}, "structure": {"cell": {"a": 4.506, "c": 3.955}, "sites": [["Sc", "2e", 0, 0.5, 0.5], ["Mn", "1a", 0, 0, 0], ["Al", "1c", 0.5, 0.5, 0], ["C", "1b", 0, 0, 0.5]], "relaxed_in": "r²SCAN", "starting_structure": "a calculated one from the Alexandria database"}, "ground_state": {"method": "r²SCAN", "program": "dft", "energy_above_hull_meV_per_atom": 4, "magnetic_order": "antiferromagnetic"}, "notes_on_the_results": {"notes": ["The free electrons' plasma energy is 2.95 eV (3.2 across c and 2.4 along c). The plasmon is given for light polarised across c, where the crystal conducts best. That polarisation's ε₁ first rises through zero at 0.60 eV, but with an ε₂ of 15 that is too damped to count as a plasmon. The lowest zero that is sharp, or has little loss, is the plasmon at 14.50 eV.", "Up to 8 eV, the mean ε₂ of the transitions between bands has a local peak of 26 at 0.9 eV. For light polarised across c, the ε₂ of the transitions between bands is already over 1 at 0.3 eV, the lowest energy that is looked at, so no onset is given. A clear window, in which it stays under 1 just above the plasmon, is looked for only where the plasmon lies under 5 eV.", "At 633 nm, depending on the polarisation, it reflects 47% across c and 55% along c, a contrast of 8 points.", "The absorption of a small sphere of it in water has no strong, clear peak between 0.5 and 5 eV, but rises to 61 μm² per μm³ by 5 eV. The sphere's plasmon needs ε₁ near −3.5 and a small ε₂.", "From 4.56 eV to 5.41 eV, ε₁ is negative for one polarisation and positive for another, and that is the widest of several such stretches. But to count as hyperbolic it has to be larger in size than ε₂ in both, and no such range is 0.05 eV wide. Within that stretch it comes nearest at 4.88 eV, where ε is −0.78 + 6.5i across c and 0.73 + 7.4i along c."]}, "run_times": {"this_property": ["r²SCAN single point with independent-particle optics (10 atoms, 576 k-points, 124 bands, k·p interpolation between the k-points, spin-polarised): 51 s on 16 vCPUs (AMD EPYC)."]}}